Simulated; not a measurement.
{"material": "amorphous ZrO₂ on GaSb", "family": "amorphous insulators on silicon, germanium and other cubic channels", "design": {"channel": "GaSb", "host": "Zr", "guest": null, "share": 0.3, "nitrogen": 0}, "what": "one periodic stack of amorphous ZrO₂ and GaSb(001), with two interfaces", "formula": "Ga48Zr50O112Sb40", "method": "A stack is periodic, with two abrupt interfaces on GaSb(001), and has no native oxide, interlayer, hydrogen or fixed charge. Both of the channel's faces end in Ga. The insulator has just enough extra anions to take the electrons of the faces' cut bonds. The insulator was melted and quenched between the faces by the learned potential PET-MAD, with every mass set to 25 u, under restraints that keep the channel whole, its back bonds free of anions, the anions apart and the film unpolarised. Then r²SCAN relaxed it for up to about eight steps at one k-point, with the channel's inner planes held, and lined up the two sides by the potentials at their atoms. The insulator's edges are medians over 6 cells of the glass alone, which PET-MAD quenched and r²SCAN relaxed. They are from PBE0 with 1/ε∞ of exact exchange, in one snapshot of PET-MAD's zero-point and 300 K vibrations. The channel's edges are HSE06's at r²SCAN's lattice, with the valence edge raised as spin–orbit coupling raises r²SCAN's. The code is our DFT code, but for the channel's lattice and spin–orbit shift and the glass's ε∞, which are VASP's.", "check_against_measurements": {"summary": "This method failed its check, against internal photoemission from one group on 12 channels and photoemission from seven groups on silicon. Between channels, a change in the insulator's conduction edge over the channel's valence edge was 0.68 eV off (root mean square), where 0.5 was allowed and predicting no change gives 0.70. A change of insulator was 0.69 eV off for electrons, against 0.64, and 0.87 for holes, against 0.92. Without silica, both were about twice as far off as predicting no change. Against internal photoemission, the conduction edges of insulators other than silica lay 0.5 eV too low on silicon, on average, and 0.5 eV too high on germanium. Barriers for holes were 0.7 eV too high on average, and Al₂O₃'s and HfO₂'s on silicon 0.9 to 2.3 eV too high. Nine of the alloy channels weren't compared, SiGe among them. The channel's gap, which the barrier for electrons subtracts, is unchecked, as are the density, the permittivity and the bonds.", "properties": {}}, "caveats": ["The potential feels no long-range field, and it sets where the ions near the interface end up, and so the interface's dipole. Melting eight pairs again in r²SCAN moved their mean barriers by up to 0.7 eV, and the standard errors leave that out.", "A stack has a gap if r²SCAN gives it over 0.3 eV at its one k-point. The others are averaged in, and the mean is unsound if they are the majority.", "By our own rule, a cell is partly crystallised if its cations' strongest Bragg peak is over half a perfect crystal's. Glassy ones have 0.15 to 0.4 of it, and some lie between.", "The hybrid's gaps of these glasses can miss those of real films by about 2 eV either way. Silica's is 9.9 eV against a measured 8.9 (Afanas'ev and Stesmans, 2000)."], "this_stack": {"electron_barrier_ev": 1.479, "hole_barrier_ev": 3.453, "r2scan_gap_at_one_k_point_ev": 0.949}, "mean_of_all_stacks": {"electron_barrier_ev": 1.634, "hole_barrier_ev": 3.298, "percent_with_a_gap": 100.0}, "partly_crystallised": false, "strongest_bragg_peak_of_the_cations": 0.186, "mean_atom_of_the_channel_faces": {"bonds_to_insulator_anions": 2.062, "bonds_to_insulator_cations": 0.0, "bonds_along_the_face": 0.0, "share_with_under_four_bonds": 0.062}, "largest_force_left_ev_angstrom": 0.053, "quench_ps": 13.8, "structure_from_learned_potential": {"lattice_angstrom": [[12.272, 0.0, 0.0], [0.0, 12.272, 0.0], [0.0, 0.0, 31.491]], "sites_fractional": [["Ga", 0.0465, 0.0684, 0.4997], ["Ga", 0.2872, 0.3009, 0.4832], ["Ga", 0.999, 0.4854, 0.4905], ["Ga", 0.2813, 0.7933, 0.4862], ["Ga", 0.4738, 0.9762, 0.4735], ["Ga", 0.7982, 0.2943, 0.4912], ["Ga", 0.5025, 0.5097, 0.4952], ["Ga", 0.7221, 0.708, 0.4917], ["Sb", 0.1299, 0.383, 0.4364], ["Sb", 0.374, 0.1378, 0.4376], ["Sb", 0.1222, 0.8889, 0.4412], ["Sb", 0.3806, 0.6325, 0.4428], ["Sb", 0.6324, 0.3822, 0.4445], ["Sb", 0.8916, 0.1352, 0.4431], ["Sb", 0.6372, 0.8704, 0.4405], ["Sb", 0.8787, 0.6235, 0.4427], ["Ga", 0.004, 0.2527, 0.3895], ["Ga", 0.2488, 0.0008, 0.3902], ["Ga", 0.0053, 0.7544, 0.3926], ["Ga", 0.2563, 0.5097, 0.3905], ["Ga", 0.5111, 0.2566, 0.3917], ["Ga", 0.7606, 0.0083, 0.3925], ["Ga", 0.5026, 0.7515, 0.3906], ["Ga", 0.7526, 0.502, 0.392], ["Sb", 0.125, 0.125, 0.341], ["Sb", 0.375, 0.375, 0.341], ["Sb", 0.125, 0.625, 0.341], ["Sb", 0.375, 0.875, 0.341], ["Sb", 0.625, 0.125, 0.341], ["Sb", 0.875, 0.375, 0.341], ["Sb", 0.625, 0.625, 0.341], ["Sb", 0.875, 0.875, 0.341], ["Ga", 0.0, 0.0, 0.2923], ["Ga", 0.25, 0.25, 0.2923], ["Ga", 0.0, 0.5, 0.2923], ["Ga", 0.25, 0.75, 0.2923], ["Ga", 0.5, 0.0, 0.2923], ["Ga", 0.75, 0.25, 0.2923], ["Ga", 0.5, 0.5, 0.2923], ["Ga", 0.75, 0.75, 0.2923], ["Sb", 0.125, 0.375, 0.2436], ["Sb", 0.375, 0.125, 0.2436], ["Sb", 0.125, 0.875, 0.2436], ["Sb", 0.375, 0.625, 0.2436], ["Sb", 0.625, 0.375, 0.2436], ["Sb", 0.875, 0.125, 0.2436], ["Sb", 0.625, 0.875, 0.2436], ["Sb", 0.875, 0.625, 0.2436], ["Ga", 0.0, 0.25, 0.1949], ["Ga", 0.25, 0.0, 0.1949], ["Ga", 0.0, 0.75, 0.1949], ["Ga", 0.25, 0.5, 0.1949], ["Ga", 0.5, 0.25, 0.1949], ["Ga", 0.75, 0.0, 0.1949], ["Ga", 0.5, 0.75, 0.1949], ["Ga", 0.75, 0.5, 0.1949], ["Sb", 0.125, 0.125, 0.1461], ["Sb", 0.375, 0.375, 0.1461], ["Sb", 0.125, 0.625, 0.1461], ["Sb", 0.375, 0.875, 0.1461], ["Sb", 0.625, 0.125, 0.1461], ["Sb", 0.875, 0.375, 0.1461], ["Sb", 0.625, 0.625, 0.1461], ["Sb", 0.875, 0.875, 0.1461], ["Ga", 0.0016, 0.0, 0.0934], ["Ga", 0.2569, 0.243, 0.0967], ["Ga", 0.0012, 0.4999, 0.0999], ["Ga", 0.2484, 0.7485, 0.0956], ["Ga", 0.502, 0.0009, 0.0983], ["Ga", 0.7487, 0.2489, 0.0953], ["Ga", 0.5004, 0.4971, 0.0931], ["Ga", 0.7475, 0.7514, 0.0983], ["Sb", 0.1183, 0.3656, 0.0532], ["Sb", 0.3845, 0.1187, 0.046], ["Sb", 0.1336, 0.8778, 0.0436], ["Sb", 0.358, 0.6116, 0.0453], ["Sb", 0.6345, 0.3721, 0.0411], ["Sb", 0.8667, 0.1219, 0.0431], ["Sb", 0.628, 0.8811, 0.0493], ["Sb", 0.8781, 0.6279, 0.0542], ["Ga", 0.9696, 0.2799, 0.0022], ["Ga", 0.2907, 0.9694, 0.9943], ["Ga", 0.0139, 0.732, 0.003], ["Ga", 0.1847, 0.511, 0.9992], ["Ga", 0.53, 0.218, 0.9947], ["Ga", 0.7283, 0.0119, 0.9911], ["Ga", 0.4783, 0.7641, 0.0112], ["Ga", 0.7992, 0.4813, 0.0012], ["O", 0.2809, 0.0522, 0.7568], ["O", 0.5943, 0.7445, 0.8848], ["O", 0.4194, 0.2855, 0.69], ["Zr", 0.5301, 0.5593, 0.6955], ["Zr", 0.404, 0.2885, 0.755], ["Zr", 0.6705, 0.381, 0.7608], ["O", 0.7172, 0.7602, 0.5477], ["O", 0.978, 0.5914, 0.6249], ["O", 0.6611, 0.0576, 0.5681], ["O", 0.798, 0.8536, 0.7281], ["Zr", 0.3195, 0.9247, 0.5729], ["Zr", 0.0566, 0.9934, 0.8286], ["O", 0.2608, 0.4756, 0.6062], ["Zr", 0.9997, 0.1025, 0.6585], ["O", 0.4987, 0.2821, 0.5898], ["O", 0.8149, 0.8808, 0.6014], ["O", 0.9088, 0.4003, 0.9731], ["O", 0.5767, 0.9076, 0.7191], ["O", 0.3862, 0.8403, 0.7126], ["O", 0.1955, 0.0699, 0.853], ["Zr", 0.1918, 0.1563, 0.5714], ["O", 0.0219, 0.7913, 0.6052], ["O", 0.7578, 0.233, 0.8109], ["Zr", 0.1991, 0.7777, 0.859], ["Zr", 0.5044, 0.7996, 0.7602], ["Zr", 0.27, 0.3871, 0.6706], ["O", 0.5276, 0.5053, 0.8567], ["O", 0.7957, 0.0639, 0.6972], ["Zr", 0.9049, 0.4076, 0.816], ["O", 0.7633, 0.4798, 0.801], ["O", 0.8716, 0.5417, 0.6961], ["O", 0.9778, 0.7133, 0.724], ["Zr", 0.2317, 0.3027, 0.8375], ["O", 0.9429, 0.7289, 0.5364], ["Zr", 0.442, 0.5493, 0.8035], ["O", 0.1868, 0.8933, 0.8048], ["Zr", 0.8083, 0.8998, 0.7893], ["O", 0.5576, 0.671, 0.8022], ["O", 0.8689, 0.1422, 0.6162], ["O", 0.0934, 0.5468, 0.5291], ["O", 0.5577, 0.7173, 0.9649], ["O", 0.9493, 0.5081, 0.8855], ["O", 0.1941, 0.0539, 0.521], ["Zr", 0.6569, 0.9006, 0.5814], ["Zr", 0.6101, 0.0696, 0.7069], ["O", 0.299, 0.2775, 0.6227], ["O", 0.1767, 0.6284, 0.7385], ["O", 0.552, 0.9395, 0.9141], ["O", 0.075, 0.1925, 0.616], ["O", 0.0397, 0.1938, 0.5351], ["Zr", 0.9413, 0.2733, 0.5738], ["Zr", 0.7127, 0.1852, 0.6015], ["O", 0.6191, 0.6069, 0.5109], ["O", 0.1604, 0.0322, 0.6705], ["O", 0.4699, 0.232, 0.9392], ["Zr", 0.5493, 0.1092, 0.907], ["Zr", 0.3319, 0.0217, 0.8158], ["O", 0.8129, 0.7365, 0.6608], ["O", 0.2335, 0.3015, 0.7264], ["Zr", 0.0921, 0.7852, 0.7609], ["O", 0.4495, 0.6907, 0.6654], ["O", 0.3037, 0.6178, 0.8349], ["O", 0.9792, 0.8911, 0.7834], ["O", 0.1047, 0.6892, 0.8142], ["O", 0.8931, 0.3248, 0.7603], ["O", 0.3953, 0.3949, 0.5039], ["Zr", 0.6968, 0.8939, 0.8847], ["Zr", 0.1086, 0.5298, 0.5893], ["O", 0.1068, 0.4369, 0.6882], ["Zr", 0.8087, 0.906, 0.6662], ["O", 0.1795, 0.6723, 0.9045], ["O", 0.3335, 0.857, 0.8779], ["O", 0.922, 0.2972, 0.8651], ["O", 0.2549, 0.0528, 0.9487], ["O", 0.5454, 0.3045, 0.7949], ["O", 0.0831, 0.6099, 0.9886], ["O", 0.79, 0.3406, 0.6247], ["O", 0.5096, 0.4595, 0.7519], ["O", 0.1526, 0.9509, 0.5913], ["O", 0.3445, 0.3866, 0.8794], ["Zr", 0.5012, 0.3655, 0.8929], ["Zr", 0.1241, 0.1119, 0.9217], ["O", 0.427, 0.8945, 0.7982], ["Zr", 0.7987, 0.6835, 0.7223], ["O", 0.6776, 0.4599, 0.7053], ["Zr", 0.0589, 0.8437, 0.5449], ["O", 0.0316, 0.9946, 0.9545], ["O", 0.813, 0.761, 0.8834], ["O", 0.2265, 0.7929, 0.542], ["O", 0.5957, 0.2448, 0.8721], ["Zr", 0.9418, 0.9069, 0.9183], ["O", 0.6727, 0.8514, 0.8213], ["O", 0.7691, 0.5776, 0.5924], ["O", 0.4381, 0.0364, 0.674], ["O", 0.1501, 0.4581, 0.8551], ["O", 0.9904, 0.1882, 0.7129], ["O", 0.974, 0.9397, 0.6642], ["O", 0.4793, 0.9139, 0.5923], ["O", 0.1793, 0.4548, 0.9423], ["Zr", 0.8652, 0.6267, 0.9152], ["Zr", 0.599, 0.1507, 0.8104], ["O", 0.1503, 0.2624, 0.8902], ["O", 0.4038, 0.6573, 0.7506], ["O", 0.9099, 0.3814, 0.5158], ["O", 0.603, 0.1659, 0.652], ["O", 0.3404, 0.2084, 0.8066], ["O", 0.3887, 0.8957, 0.5093], ["O", 0.0306, 0.4737, 0.7777], ["O", 0.5908, 0.7551, 0.6125], ["Zr", 0.2739, 0.5438, 0.898], ["O", 0.6298, 0.6767, 0.7211], ["Zr", 0.8477, 0.1401, 0.8533], ["O", 0.6271, 0.1118, 0.9692], ["O", 0.6482, 0.9427, 0.647], ["O", 0.3066, 0.8592, 0.6376], ["Zr", 0.7658, 0.4823, 0.6476], ["O", 0.1048, 0.2781, 0.798], ["O", 0.0656, 0.873, 0.8743], ["O", 0.3369, 0.0844, 0.592], ["O", 0.9288, 0.097, 0.7995], ["O", 0.5534, 0.4479, 0.9422], ["O", 0.4747, 0.0778, 0.8482], ["O", 0.3554, 0.516, 0.6884], ["O", 0.601, 0.5275, 0.6369], ["O", 0.1831, 0.8411, 0.7111], ["O", 0.6917, 0.0696, 0.8704], ["O", 0.9718, 0.9672, 0.5305], ["Zr", 0.436, 0.1828, 0.6348], ["Zr", 0.0442, 0.3797, 0.9116], ["Zr", 0.0689, 0.3233, 0.74], ["Zr", 0.0351, 0.5893, 0.6865], ["O", 0.7288, 0.5711, 0.8815], ["Zr", 0.5962, 0.5951, 0.9239], ["O", 0.2579, 0.2848, 0.5411], ["O", 0.4807, 0.5193, 0.559], ["O", 0.9899, 0.0804, 0.8816], ["Zr", 0.6111, 0.6192, 0.5792], ["Zr", 0.3007, 0.6932, 0.6957], ["O", 0.6916, 0.2352, 0.7312], ["O", 0.8527, 0.9528, 0.8542], ["Zr", 0.8346, 0.1653, 0.7489], ["Zr", 0.2932, 0.9833, 0.7027], ["O", 0.3871, 0.8568, 0.9758], ["O", 0.4104, 0.6319, 0.9155], ["Zr", 0.4921, 0.8544, 0.6548], ["O", 0.0313, 0.3947, 0.5935], ["O", 0.7142, 0.0439, 0.7752], ["O", 0.3101, 0.4288, 0.7909], ["Zr", 0.3791, 0.3853, 0.5705], ["O", 0.5069, 0.1302, 0.7541], ["O", 0.9463, 0.7586, 0.9497], ["O", 0.8107, 0.7155, 0.7887], ["O", 0.1628, 0.6771, 0.6555], ["Zr", 0.174, 0.5447, 0.797], ["Zr", 0.4488, 0.8021, 0.9165], ["O", 0.7542, 0.5818, 0.9595], ["Zr", 0.6988, 0.6742, 0.8329], ["O", 0.7784, 0.2466, 0.5472], ["Zr", 0.126, 0.8629, 0.6451], ["Zr", 0.8684, 0.7191, 0.5918], ["O", 0.041, 0.2393, 0.953], ["O", 0.7842, 0.9475, 0.9408]]}, "structure_after_r2scan": {"lattice_angstrom": [[12.272, 0.0, 0.0], [0.0, 12.272, 0.0], [0.0, 0.0, 31.491]], "sites_fractional": [["Ga", 0.0457, 0.0566, 0.5036], ["Ga", 0.2806, 0.2986, 0.4806], ["Ga", 0.9902, 0.4919, 0.4943], ["Ga", 0.2735, 0.7906, 0.4819], ["Ga", 0.4665, 0.9741, 0.4731], ["Ga", 0.7938, 0.2917, 0.4908], ["Ga", 0.4942, 0.5043, 0.4919], ["Ga", 0.7116, 0.7047, 0.4908], ["Sb", 0.1227, 0.3893, 0.4383], ["Sb", 0.3726, 0.1378, 0.4367], ["Sb", 0.1193, 0.8906, 0.4386], ["Sb", 0.3772, 0.6325, 0.4411], ["Sb", 0.6308, 0.3795, 0.4436], ["Sb", 0.8937, 0.1345, 0.4452], ["Sb", 0.6327, 0.8709, 0.4406], ["Sb", 0.8716, 0.6224, 0.4431], ["Ga", 0.0034, 0.2531, 0.3904], ["Ga", 0.2492, 0.0013, 0.389], ["Ga", 0.0008, 0.7518, 0.3922], ["Ga", 0.2532, 0.5081, 0.3902], ["Ga", 0.511, 0.2558, 0.3908], ["Ga", 0.7613, 0.0095, 0.3934], ["Ga", 0.5013, 0.7514, 0.3899], ["Ga", 0.7515, 0.5004, 0.3912], ["Sb", 0.125, 0.125, 0.341], ["Sb", 0.375, 0.375, 0.341], ["Sb", 0.125, 0.625, 0.341], ["Sb", 0.375, 0.875, 0.341], ["Sb", 0.625, 0.125, 0.341], ["Sb", 0.875, 0.375, 0.341], ["Sb", 0.625, 0.625, 0.341], ["Sb", 0.875, 0.875, 0.341], ["Ga", 0.0, 0.0, 0.2923], ["Ga", 0.25, 0.25, 0.2923], ["Ga", 0.0, 0.5, 0.2923], ["Ga", 0.25, 0.75, 0.2923], ["Ga", 0.5, 0.0, 0.2923], ["Ga", 0.75, 0.25, 0.2923], ["Ga", 0.5, 0.5, 0.2923], ["Ga", 0.75, 0.75, 0.2923], ["Sb", 0.125, 0.375, 0.2436], ["Sb", 0.375, 0.125, 0.2436], ["Sb", 0.125, 0.875, 0.2436], ["Sb", 0.375, 0.625, 0.2436], ["Sb", 0.625, 0.375, 0.2436], ["Sb", 0.875, 0.125, 0.2436], ["Sb", 0.625, 0.875, 0.2436], ["Sb", 0.875, 0.625, 0.2436], ["Ga", 0.0, 0.25, 0.1949], ["Ga", 0.25, 0.0, 0.1949], ["Ga", 0.0, 0.75, 0.1949], ["Ga", 0.25, 0.5, 0.1949], ["Ga", 0.5, 0.25, 0.1949], ["Ga", 0.75, 0.0, 0.1949], ["Ga", 0.5, 0.75, 0.1949], ["Ga", 0.75, 0.5, 0.1949], ["Sb", 0.125, 0.125, 0.1461], ["Sb", 0.375, 0.375, 0.1461], ["Sb", 0.125, 0.625, 0.1461], ["Sb", 0.375, 0.875, 0.1461], ["Sb", 0.625, 0.125, 0.1461], ["Sb", 0.875, 0.375, 0.1461], ["Sb", 0.625, 0.625, 0.1461], ["Sb", 0.875, 0.875, 0.1461], ["Ga", 0.9996, 0.0003, 0.0934], ["Ga", 0.2562, 0.2427, 0.0965], ["Ga", 0.0007, 0.5003, 0.0999], ["Ga", 0.2458, 0.7488, 0.0954], ["Ga", 0.5007, 0.0021, 0.098], ["Ga", 0.7463, 0.2481, 0.0951], ["Ga", 0.4988, 0.4974, 0.0932], ["Ga", 0.7468, 0.7514, 0.0979], ["Sb", 0.1127, 0.3612, 0.0527], ["Sb", 0.3787, 0.1153, 0.0448], ["Sb", 0.1254, 0.874, 0.0428], ["Sb", 0.3517, 0.6063, 0.0452], ["Sb", 0.6284, 0.3672, 0.0402], ["Sb", 0.8589, 0.1171, 0.0425], ["Sb", 0.6217, 0.8772, 0.0485], ["Sb", 0.8731, 0.6223, 0.053], ["Ga", 0.9622, 0.2746, 0.0025], ["Ga", 0.2799, 0.9667, 0.9942], ["Ga", 0.0073, 0.7257, 0.0018], ["Ga", 0.1777, 0.5046, 0.9985], ["Ga", 0.5219, 0.2136, 0.9932], ["Ga", 0.7164, 0.0083, 0.9902], ["Ga", 0.4688, 0.7613, 0.0119], ["Ga", 0.7914, 0.4747, 0.0008], ["O", 0.2593, 0.04, 0.7538], ["O", 0.5753, 0.7363, 0.8843], ["O", 0.3989, 0.2765, 0.6876], ["Zr", 0.5173, 0.5477, 0.6909], ["Zr", 0.3833, 0.2723, 0.7533], ["Zr", 0.6526, 0.3728, 0.7565], ["O", 0.6873, 0.757, 0.5464], ["O", 0.9431, 0.5602, 0.631], ["O", 0.6451, 0.0531, 0.5658], ["O", 0.7811, 0.846, 0.7278], ["Zr", 0.2909, 0.9274, 0.5683], ["Zr", 0.0391, 0.9833, 0.8275], ["O", 0.2445, 0.4764, 0.6053], ["Zr", 0.9798, 0.0877, 0.6571], ["O", 0.4754, 0.2812, 0.5885], ["O", 0.7901, 0.8718, 0.6003], ["O", 0.9031, 0.3957, 0.9717], ["O", 0.5579, 0.8986, 0.7177], ["O", 0.3656, 0.8305, 0.7097], ["O", 0.1798, 0.0583, 0.8516], ["Zr", 0.1775, 0.1715, 0.5747], ["O", 0.0079, 0.7501, 0.6014], ["O", 0.7404, 0.2211, 0.8098], ["Zr", 0.1833, 0.7677, 0.8571], ["Zr", 0.4822, 0.7911, 0.7576], ["Zr", 0.2494, 0.3782, 0.67], ["O", 0.5103, 0.497, 0.8536], ["O", 0.7755, 0.0516, 0.6949], ["Zr", 0.8856, 0.3962, 0.8143], ["O", 0.745, 0.4664, 0.7982], ["O", 0.8494, 0.5319, 0.7026], ["O", 0.9583, 0.7066, 0.7231], ["Zr", 0.2142, 0.2933, 0.8374], ["O", 0.9033, 0.7263, 0.5326], ["Zr", 0.4251, 0.5402, 0.8007], ["O", 0.1695, 0.8817, 0.8031], ["Zr", 0.7903, 0.8924, 0.7894], ["O", 0.5373, 0.6657, 0.7999], ["O", 0.8522, 0.1323, 0.6146], ["O", 0.0707, 0.5708, 0.534], ["O", 0.5443, 0.7134, 0.9644], ["O", 0.9316, 0.4981, 0.8851], ["O", 0.1919, 0.0482, 0.5291], ["Zr", 0.63, 0.8958, 0.5796], ["Zr", 0.587, 0.0596, 0.7044], ["O", 0.2767, 0.275, 0.6203], ["O", 0.1537, 0.614, 0.7373], ["O", 0.5344, 0.9331, 0.9132], ["O", 0.0569, 0.1918, 0.6202], ["O", 0.0271, 0.1819, 0.5391], ["Zr", 0.9281, 0.2779, 0.5755], ["Zr", 0.7006, 0.1762, 0.5991], ["O", 0.613, 0.5959, 0.5085], ["O", 0.1354, 0.014, 0.6677], ["O", 0.4587, 0.2271, 0.9379], ["Zr", 0.5332, 0.1024, 0.9052], ["Zr", 0.3143, 0.0142, 0.8133], ["O", 0.7888, 0.7238, 0.66], ["O", 0.2155, 0.2863, 0.7247], ["Zr", 0.0743, 0.7746, 0.7601], ["O", 0.4295, 0.6794, 0.6641], ["O", 0.2861, 0.606, 0.834], ["O", 0.9617, 0.8793, 0.7831], ["O", 0.088, 0.6774, 0.8127], ["O", 0.8754, 0.311, 0.7588], ["O", 0.3875, 0.3923, 0.5019], ["Zr", 0.6806, 0.887, 0.8852], ["Zr", 0.0911, 0.5393, 0.5942], ["O", 0.0868, 0.42, 0.6884], ["Zr", 0.7832, 0.8951, 0.6653], ["O", 0.1613, 0.6618, 0.902], ["O", 0.3169, 0.8458, 0.8773], ["O", 0.9036, 0.2878, 0.8635], ["O", 0.2416, 0.0477, 0.948], ["O", 0.5262, 0.2958, 0.7905], ["O", 0.0862, 0.6108, 0.9868], ["O", 0.7977, 0.3422, 0.6219], ["O", 0.4992, 0.4589, 0.7494], ["O", 0.1248, 0.9183, 0.5889], ["O", 0.3278, 0.3777, 0.8786], ["Zr", 0.4857, 0.3594, 0.8914], ["Zr", 0.1088, 0.1026, 0.9212], ["O", 0.4075, 0.886, 0.7957], ["Zr", 0.7787, 0.6771, 0.7234], ["O", 0.6609, 0.4411, 0.6991], ["Zr", 0.0427, 0.8142, 0.5413], ["O", 0.0176, 0.9844, 0.9526], ["O", 0.7948, 0.7544, 0.8845], ["O", 0.2127, 0.7865, 0.5362], ["O", 0.5739, 0.2374, 0.8684], ["Zr", 0.9264, 0.8952, 0.9174], ["O", 0.6553, 0.8459, 0.8222], ["O", 0.7529, 0.573, 0.5879], ["O", 0.4185, 0.0299, 0.6731], ["O", 0.132, 0.4472, 0.8537], ["O", 0.9706, 0.1701, 0.7124], ["O", 0.9502, 0.9211, 0.6588], ["O", 0.4546, 0.9127, 0.5886], ["O", 0.1642, 0.4463, 0.941], ["Zr", 0.8493, 0.6181, 0.9145], ["Zr", 0.5816, 0.143, 0.8081], ["O", 0.1322, 0.2529, 0.8891], ["O", 0.3755, 0.6517, 0.751], ["O", 0.904, 0.3797, 0.5169], ["O", 0.5851, 0.1572, 0.6486], ["O", 0.3196, 0.1967, 0.8051], ["O", 0.3733, 0.8962, 0.5061], ["O", 0.0131, 0.461, 0.7754], ["O", 0.5635, 0.7505, 0.61], ["Zr", 0.259, 0.5364, 0.8974], ["O", 0.6116, 0.6631, 0.7192], ["Zr", 0.8313, 0.1315, 0.8528], ["O", 0.6162, 0.107, 0.9668], ["O", 0.6237, 0.9348, 0.645], ["O", 0.2853, 0.8523, 0.6353], ["Zr", 0.7649, 0.4833, 0.6452], ["O", 0.0886, 0.2669, 0.7973], ["O", 0.0492, 0.8622, 0.8727], ["O", 0.3096, 0.0801, 0.5966], ["O", 0.9072, 0.082, 0.798], ["O", 0.5409, 0.4411, 0.9404], ["O", 0.4586, 0.0687, 0.8457], ["O", 0.3386, 0.5042, 0.6876], ["O", 0.5928, 0.5245, 0.6333], ["O", 0.1634, 0.8244, 0.7084], ["O", 0.676, 0.0632, 0.8704], ["O", 0.9688, 0.9453, 0.5268], ["Zr", 0.418, 0.178, 0.6333], ["Zr", 0.0278, 0.3724, 0.912], ["Zr", 0.0507, 0.3055, 0.739], ["Zr", 0.0114, 0.5712, 0.6914], ["O", 0.7113, 0.5651, 0.8808], ["Zr", 0.5824, 0.5895, 0.9251], ["O", 0.2457, 0.2864, 0.5383], ["O", 0.4636, 0.5198, 0.5562], ["O", 0.975, 0.0712, 0.8796], ["Zr", 0.5922, 0.6151, 0.5763], ["Zr", 0.2819, 0.6782, 0.6953], ["O", 0.6703, 0.2204, 0.7303], ["O", 0.8355, 0.9426, 0.8541], ["Zr", 0.8148, 0.1529, 0.7476], ["Zr", 0.2713, 0.9709, 0.6993], ["O", 0.3747, 0.8516, 0.976], ["O", 0.3939, 0.6236, 0.9159], ["Zr", 0.4642, 0.8456, 0.6505], ["O", 0.034, 0.3919, 0.5888], ["O", 0.6944, 0.0332, 0.7739], ["O", 0.2939, 0.4181, 0.789], ["Zr", 0.3617, 0.3885, 0.5688], ["O", 0.4841, 0.1198, 0.7525], ["O", 0.9342, 0.748, 0.9487], ["O", 0.7881, 0.7088, 0.7892], ["O", 0.1394, 0.6532, 0.6542], ["Zr", 0.1566, 0.5321, 0.7964], ["Zr", 0.4316, 0.7954, 0.9171], ["O", 0.7406, 0.5736, 0.9593], ["Zr", 0.6745, 0.6689, 0.8332], ["O", 0.7661, 0.2453, 0.5465], ["Zr", 0.1011, 0.8417, 0.6431], ["Zr", 0.8428, 0.7141, 0.5902], ["O", 0.0272, 0.2301, 0.9525], ["O", 0.7708, 0.9406, 0.9403]]}, "definitions": "The barrier for holes is the channel's valence edge less the insulator's, and that for electrons is the insulator's conduction edge less the channel's. By our own rule, the glass's valence edge passes over one filled level for every 20 anions, which in oxides usually puts it 0.2 to 0.7 eV under the highest, and with nitrogen can put it further. Its conduction edge passes over up to as many empty levels that are spread over fewer than ten atoms.", "run_times": ["r²SCAN and HSE06 on the channel's crystal in our DFT code (8 atoms): 64 s on 16 vCPUs (AMD EPYC).", "melt, quench and vibrations of the glass with PET-MAD, 6 runs (99 atoms): 888 to 1,535 s each on 4 vCPUs (AMD EPYC, Intel Xeon).", "r²SCAN relaxation of the glass in our DFT code, 6 runs (99 atoms): 70 to 394 s each on 16 vCPUs (AMD EPYC, Intel Xeon).", "levels of the glass in our DFT code, once with HSE06 and twice with dielectric-dependent PBE0, 6 runs (99 atoms): 195 to 486 s each on 16 vCPUs (AMD EPYC, Intel Xeon).", "melt and quench of the insulator on the channel with PET-MAD, 10 runs (250 atoms): 532 to 1,293 s each on 16 vCPUs (AMD EPYC, Intel Xeon).", "r²SCAN relaxation of the stack in our DFT code, 10 runs (250 atoms): 265 to 673 s each on 16 vCPUs (AMD EPYC, Intel Xeon)."]}